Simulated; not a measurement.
{"formula": "Mn2FeGaO6", "space_group": "P1", "property": "piezoelectric response", "method": {"name": "r²SCAN+U (U = 1.7 eV on Mn and 2.5 eV on Fe), from the Berry phases and stresses of strained cells, the Born charges and the vibrations at Γ, at 0 K, with those charges from Berry phases, and with the electronic permittivity in HSE06, in its magnetic order", "program": "dft", "known_error": "In our tests of r²SCAN on three crystals like wurtzite, d₃₃ was 2 to 20% from the measured one, and a soft crystal's coefficients, or those whose electrons' and atoms' parts largely cancel, can be much further off; none of those tests was on a magnet."}, "notes": ["Perturbation theory here doesn't take r²SCAN with spin, so the electronic permittivity, on which k² and g rest in part, is HSE06's. In our tests HSE06's electronic permittivity was 5% below the measured one in MnO, and 7 to 25% below PBEsol+U's in four oxides.", "The coefficients are the independent ones of one domain, in Voigt's notation, with x along a and y in the plane of a and b. e is for a held strain, and d for a free crystal. Both change sign in the inverted crystal.", "The remaining notes are on the crystal's structure and ground state.", "In our tests on oxides, the gap in r²SCAN with a U missed measured ones by 0.5 eV on average, and was about as often too wide as too narrow.", "r²SCAN+U can choose the wrong magnetic order, or give one to a crystal that really has none."], "values": {"largest_longitudinal_e_C_per_m2": 1.48, "largest_longitudinal_d_pC_per_N": 12.1, "largest_shear_d_pC_per_N": 22.3, "size_of_hydrostatic_d_pC_per_N": 5.5, "largest_longitudinal_g_mV_m_per_N": 70.4, "largest_thickness_coupling_k2_percent": 6.0, "largest_shear_thickness_coupling_k2_percent": 13.2, "largest_clamped_film_e31f_C_per_m2": 1.63, "largest_harvesting_figure_GPa": 17.1, "e_C_per_m2": {"e11": 0.02, "e12": -0.04, "e13": 0.01, "e14": -0.04, "e15": -0.72, "e16": 0.3, "e21": 0.45, "e22": 0.0, "e23": 0.32, "e24": -0.97, "e25": 0.01, "e26": 0.01, "e31": -0.76, "e32": -0.58, "e33": -0.35, "e34": 0.45, "e35": -0.06, "e36": 0.05}, "d_pC_per_N": {"d11": 0.3, "d12": -0.5, "d13": 0.2, "d14": 0.0, "d15": -9.6, "d16": 6.2, "d21": 3.5, "d22": -2.0, "d23": 2.3, "d24": -20.4, "d25": -0.1, "d26": -2.8, "d31": -2.8, "d32": -0.6, "d33": -0.7, "d34": 10.3, "d35": -0.8, "d36": 2.4}}, "structure": {"cell": {"a": 5.02, "b": 5.072, "c": 5.347, "alpha": 64.99, "beta": 62.2, "gamma": 60.46}, "sites": [["Mn", "1a", 0, 0, 0], ["Mn", "1a", 0.4987, 0.4999, 0.4978], ["Fe", "1a", 0.7085, 0.7131, 0.8799], ["Ga", "1a", 0.1969, 0.2099, 0.3847], ["O", "1a", 0.1105, 0.4174, 0.685], ["O", "1a", 0.2822, 0.9218, 0.191], ["O", "1a", 0.3997, 0.7957, 0.7041], ["O", "1a", 0.592, 0.2897, 0.208], ["O", "1a", 0.807, 0.0916, 0.7152], ["O", "1a", 0.8877, 0.5823, 0.2224]], "relaxed_in": "r²SCAN+U (U = 1.7 eV on Mn and 2.5 eV on Fe)", "starting_structure": "a calculated one from the Alexandria database"}, "ground_state": {"method": "r²SCAN+U", "program": "dft", "energy_above_hull_meV_per_atom": 43, "magnetic_order": "ferrimagnetic"}, "notes_on_the_results": {"notes": ["Elastic constants, with the atoms free and no field: C₁₁ = 338, C₁₂ = 154, C₁₃ = 127, C₂₂ = 307, C₂₃ = 133, C₃₃ = 301, C₄₄ = 56.8, C₅₅ = 82.2 and C₆₆ = 63.2 GPa, among others.", "The longitudinal e is largest in size along (x, y, z) = (0.38, −0.64, 0.66), at −1.48 C/m². Of that, −0.16 comes from the electrons with the atoms held, and −1.32 from the atoms' shifts.", "A plate's most nearly longitudinal thickness vibration has a coupling k² of up to 6.0%, with the plate's normal along (x, y, z) = (0.37, −0.65, 0.66). Along it, the static permittivity with the cell held is 16.8, and the stiffness against stretching is 230 GPa. A shear thickness vibration's k² is up to 13.2%, with the normal along (x, y, z) = (0.33, 0.94, −0.12). Its motion is along (x, y, z) = (−0.10, 0.11, 0.99), with an e of 1.03 C/m² in size and a stiffness at zero field of 54.8 GPa. The static permittivity along that normal is 14.3.", "In a film that its substrate holds in the plane, the transverse coefficient e₃₁,f, which is the charge on its faces for a stretch in the plane, is up to 1.63 C/m² in size, with the film's normal along (x, y, z) = (0.18, −0.76, 0.63). With that normal, e₃₁,f is +1.63 C/m² for a stretch along (x, y, z) = (0.02, 0.64, 0.77), against −0.08 for one across that. Of the +1.63, +0.27 comes from the electrons with the atoms held, and +1.36 from the atoms' shifts, to which the vibration at 192 cm⁻¹ (33% O, 27% Fe, 22% Ga and 18% Mn, by kinetic energy) gives +0.72. The harvesting figure e₃₁,f²/ε is up to 17.1 GPa, with the normal along (x, y, z) = (0.15, −0.77, 0.62), where the film's relative permittivity is 17.5.", "In size, the largest longitudinal d is 12.1 pC/N, along (x, y, z) = (0.36, −0.67, 0.65). The largest voltage coefficient g of a plate with electrodes on its faces, which is d over the free crystal's permittivity, both along its normal, is 70.4 mV m/N, along (x, y, z) = (0.41, −0.66, 0.63). The largest shear coefficient of any cut is 22.3 pC/N in size, with the field along (x, y, z) = (0.00, −0.99, 0.17), and the shear in a plane that contains the field. The hydrostatic coefficient, which is the polarisation that an equal pressure on all sides gives, is 5.5 pC/N in size.", "For comparison, the crystal was relaxed again and calculated wholly in PBEsol, with a U of 3.5 eV on Fe and 3.9 eV on Mn. Its volume there is 0.2% larger. Its gap on the k-mesh is then 0.38 eV. That gives a largest longitudinal e of 1.36 C/m² and d of 11.3 pC/N. That relaxation, and any run in PBEsol with phonons or Berry phases, count in this record's times, but not in its values."]}, "run_times": {"this_property": ["r²SCAN+U finite-difference Γ-point phonons with their ground state (10 atoms, 448 k-points, spin-polarised): 12 min on 16 vCPUs (AMD EPYC).", "r²SCAN+U single point with Berry-phase polarisation, 74 runs (10 atoms, spin-polarised): from 14 s (448 k-points) to 60 s (9×9×9 k-mesh) on 16 vCPUs, summing to 32 min.", "HSE06 single point (10 atoms, 100 k-points, spin-polarised): 2.8 min on 16 vCPUs (AMD EPYC).", "HSE06 DFPT permittivity and Born charges with their ground state (10 atoms, 100 k-points, further k-points of its own for the field's response, spin-polarised): 8.2 min on 32 vCPUs (Intel Xeon).", "PBEsol+U single point, 4 runs (10 atoms, spin-polarised): from 8 s (48 k-points, light settings) to 24 s (100 k-points) on 4 vCPUs (Intel Xeon), summing to 54 s.", "PBEsol+U single point, 2 runs (10 atoms, spin-polarised): 16 s (384 k-points) and 24 s (448 k-points) on 16 vCPUs.", "PBEsol+U search for the lowest filling of the orbitals, 2 runs (10 atoms, 3×3×3 k-mesh, spin-polarised, light settings): 9 to 11 s each on 4 vCPUs (Intel Xeon).", "PBEsol+U relaxation (10 atoms, 180 k-points, spin-polarised, 6 steps): 12 s on 16 vCPUs (AMD EPYC).", "PBEsol+U single point with band energies, 3 runs (10 atoms, 448 k-points, spin-polarised): from 11 s (bands at 46 k-points) to 21 s (bands at 656 k-points) on 16 vCPUs, summing to 52 s.", "PBEsol+U DFPT Γ-point phonons, permittivity and Born charges with their ground state (10 atoms, 448 k-points, further k-points of its own for the field's response, spin-polarised): 3.0 min on 16 vCPUs (AMD EPYC).", "PBEsol+U single point with Berry-phase polarisation, 13 runs (10 atoms, 9×9×9 k-mesh, spin-polarised): 15 to 42 s each on 16 vCPUs, summing to 5.6 min.", "Together these used 19 vCPU-hours."]}}